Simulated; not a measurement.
{"formula": "Ta2VF12", "space_group": "P-1", "property": "effective masses", "method": {"name": "r²SCAN+U+rVV10 without spin–orbit coupling or phonons, as the bare bands' conductivity masses, averaged over each edge's carriers at 300 K", "program": "The DFT code and BoltzTraP2 26.3.1"}, "notes": ["A carrier's mass is the harmonic mean over directions.", "The distance to the next band is the least at one k-point, among the states within 0.1 eV of the edge.", "A density-of-states mass is that of one band with both spins which would hold as many carriers.", "Spin–orbit coupling on its heavy atoms can change the masses markedly.", "The moments are held in their order, which a real crystal may have lost at 300 K. Another order, even of nearly the same energy, can halve or double a heavy mass.", "Values are capped at 50 mₑ. A heavier mass is only rough, and the interpolation's noise can make it far too light.", "These masses can depend strongly on the U, and with the same U two codes differed by a quarter in one of our tests. Real carriers in such a crystal may hop as small polarons, which are left out.", "Coordinates of k are in the reciprocal axes of the conventional cell.", "The remaining notes are on the crystal's structure and ground state.", "In our tests on five chlorides and bromides, the gap in r²SCAN with a U was up to 1.5 eV too narrow. We have tested no fluoride, whose gap may be several eV too narrow.", "With spin–orbit coupling a gap in r²SCAN+U+rVV10 is usually too narrow, so it needn't be nearer the real one than the gap without.", "r²SCAN+U+rVV10 can choose the wrong magnetic order, or give one to a crystal that really has none."], "caution": "Some of these results are doubtful; see the notes after them.", "structure": {"cell": {"a": 4.986, "b": 5.422, "c": 8.702, "alpha": 74.42, "beta": 90.01, "gamma": 63.45}, "sites": [["Ta", "2i", 0.2603, 0.517, 0.7269], ["V", "1a", 0, 0, 0], ["F", "2i", 0.0293, 0.2628, 0.4528], ["F", "2i", 0.0066, 0.7367, 0.8653], ["F", "2i", 0.0675, 0.2681, 0.8019], ["F", "2i", 0.4597, 0.7391, 0.0691], ["F", "2i", 0.4499, 0.7475, 0.7087], ["F", "2i", 0.5358, 0.2652, 0.6283]], "relaxed_in": "r²SCAN+U+rVV10 (U = 1 eV on V)", "starting_structure": "a guess, made by putting other elements into another crystal's structure, and relaxing or resizing it with learned potentials"}, "values": {"electron_mass_mₑ": 17, "electron_masses_by_direction_mₑ": {"at 13° from c": 9.1, "at 14° from a": 30, "at 6° from the normal to the ac plane": 32}, "electron_mass_within_layers_mₑ": 26, "electron_density_of_states_mass_mₑ": 14, "effective_density_of_conduction_states_at_300_K_per_cm3": 1.3e+21, "conduction_bottom_at": "zone-boundary point k = (0.5, 0, 0)", "distance_to_the_next_conduction_band_of_its_spin_eV": 0.03, "distance_to_the_conduction_bottom_of_the_other_spin_eV": 0.02, "hole_mass_mₑ": 34, "hole_masses_by_direction_mₑ": {"at 7° from [1−10]": 14, "at 12° from [110]": "over 50", "normal to the ab plane": "over 50"}, "hole_mass_within_layers_mₑ": 23, "hole_density_of_states_mass_mₑ": 15, "effective_density_of_valence_states_at_300_K_per_cm3": 1.5e+21, "valence_top_at": "zone-boundary point k = (0, 0.5, 0.5)", "distance_to_the_next_valence_band_of_its_spin_eV": 0.0, "distance_to_the_valence_top_of_the_other_spin_eV": "over 3"}, "ground_state": {"method": "r²SCAN+U+rVV10", "program": "dft", "energy_above_hull_meV_per_atom": 0, "magnetic_order": "ferromagnetic", "kind_of_order_is_decided_in_this_method": false}, "notes_on_the_results": {"notes": ["Holes, whose edge lies at the zone-boundary point k = (0, 0.5, 0.5): 14.0 mₑ at 7° from [1−10], 62 at 12° from [110] and 3800 normal to the ab plane, with a harmonic mean of 34.1. Within the layers the mass runs from 14.0 mₑ at 7° from [1−10] to 62 at 12° from [110], with a harmonic mean of 22.8, or 21.9 with the heavier counted as 50. Their density-of-states mass, that of one band with both spins which would hold as many carriers as all their valleys do, is 15.2 mₑ. At the edge's own wavevector, the next band of its spin lies 0.04 eV lower. Among the states within 0.1 eV of the edge, that vertical distance falls to zero. The other spin's edge lies about 5.02 eV lower.", "The remaining notes are on the crystal's structure and ground state.", "The crystal's relaxation moved far from the starting structure.", "The magnetic order is undecided, since the lowest states are too close to rank with confidence.", "The gap depends on the order: in r²SCAN+U+rVV10 and on the same k-points, another state, with opposed spins and no net moment, has a gap that is 0.06 eV wider."], "on_the_method": {"known_error": "We have no test on magnets or on bands as narrow as its electrons' and holes', whose masses depend strongly on the functional and the U, and whose real carriers often hop as small polarons."}}, "run_times": {"this_property": ["r²SCAN+U+rVV10 single point with band energies, 5 runs (15 atoms, 240 k-points, spin-polarised): from 15 s (bands at 1 k-point) to 60 s (bands at 320 k-points) on 16 vCPUs (AMD EPYC), summing to 3.1 min.", "BoltzTraP2, band interpolation and Boltzmann transport (15 atoms, 15 bands, 411 irreducible k-points): 7 s on 4 vCPUs (Intel Xeon).", "Together these used 51 vCPU-minutes."]}}